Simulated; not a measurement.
{"formula": "RbTl2MoBr6", "space_group": "P2_1/c", "property": "Bader charges", "method": {"name": "r²SCAN+U+rVV10 (U = 2.7 eV on Mo), with Bader's analysis of the density", "program": "our DFT code", "known_error": "In our tests on over 100 crystals, our DFT code's and VASP's mean charges of an element differed by 0.01 e in the median, and by about 0.3 e at most, in perchlorates, where our DFT code's match a calculation with all the electrons."}, "notes": ["A Bader charge is not an oxidation state: in a salt it's usually smaller, and in an alloy it also counts how the atoms share the space.", "Our own script averages the atoms' charges, and gives any maximum of the density on a bond between two like atoms of a non-metal or metalloid to those atoms.", "The values leave out spin–orbit coupling.", "The remaining notes are on the crystal's structure and ground state.", "r²SCAN+U+rVV10 can choose the wrong magnetic order, or give one to a crystal that really has none."], "caution": "The crystal's structure or ground state is in some doubt; see the notes after the results.", "values": {"mean_charges_e": {"Rb": 0.85, "Tl": 0.69, "Mo": 1.56, "Br": -0.63}, "mean_basin_volumes_Å3": {"Rb": 28.3, "Tl": 32.3, "Mo": 15.3, "Br": 37.4}}, "structure": {"cell": {"a": 7.231, "b": 8.606, "c": 12.426, "beta": 120.09}, "sites": [["Rb", "2a", 0, 0, 0], ["Tl", "4e", 0.1971, 0.0885, 0.7446], ["Mo", "2d", 0.5, 0, 0.5], ["Br", "4e", 0.156, 0.1504, 0.4618], ["Br", "4e", 0.2824, 0.7608, 0.9174], ["Br", "4e", 0.4219, 0.0734, 0.2761]], "relaxed_in": "r²SCAN+U+rVV10 (U = 2.7 eV on Mo)", "starting_structure": "a calculated one from the Alexandria database"}, "ground_state": {"method": "r²SCAN+U+rVV10", "program": "our DFT code", "energy_above_hull_meV_per_atom": 23, "magnetic_order": "ferromagnetic", "kind_of_order_is_decided_in_this_method": false}, "notes_on_the_results": {"notes": ["The remaining notes are on the crystal's structure and ground state.", "The magnetic order is undecided, since the lowest states are too close to rank with confidence. The spins lie 7.2 Å or more apart and hardly couple, so they would be paramagnetic at all but the lowest temperatures.", "The gap depends on the order: in r²SCAN+U+rVV10 and on the same k-points, another state, with opposed spins and no net moment, has a gap that is 0.15 eV wider.", "The gap in r²SCAN+U+rVV10 may be too narrow, but a U on Mo or W can also open a gap in a crystal that is really a metal."]}, "run_times": {"this_property": ["Our DFT code, r²SCAN+U+rVV10 single point with Bader charges (20 atoms, 72 k-points, spin-polarised): 62 s on 16 vCPUs (Intel Xeon)."]}}